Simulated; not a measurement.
{"formula": "Nb3Cr3C", "space_group": "Fd-3m", "property": "surface energy and work function", "of": {"face": "(1 1 0)", "terminations": ["half a plane of Cr, with 2 Nb at 0.29 Å beneath it as cut", "half a plane of Cr, with Nb2Cr3C at 1.28 Å beneath it as cut"]}, "method": {"name": "r²SCAN on a slab", "program": "dft", "known_error": "In our r²SCAN tests, work functions were 0.2 eV too low on average and up to 0.7 (37 faces of 16 crystals), and five elements' mean surface energies within 21% of measurement; compounds' are untested."}, "notes": ["The slab has no spin, so any moment that Cr would take up at the face is left out.", "The surface stress is rough: in our test on one face of a metal, it went from 0.8 to 1.9 N/m with the mesh and the thickness.", "The cut leaves half of one plane on each side, and a face that ends in a whole plane can have very different values.", "The cut breaks 23.5 Nb–Cr (2.80 to 2.93 Å), 21.4 Nb–Nb (3.02 to 3.13 Å), 10.7 Cr–Cr (2.46 to 2.55 Å) and 6.4 Nb–C (2.18 Å) bonds per nm², for the two new faces together.", "The slab's two sides differ, so its energy and stress are their means, and any pair of numbers is in the order of the terminations.", "The slab is bare and stoichiometric. A learned potential (PET-OMat) chose its cut and starting positions, from which r²SCAN relaxed it, with its middle held. A reconstruction may have been missed, and no other thickness was tried.", "The remaining notes are on the crystal's structure and ground state.", "r²SCAN puts the magnetic metals Cr, Fe and Co too low in energy beside many of their compounds, so one that has been made can seem unstable, most of all where that element is among its competing phases."], "values": {"mean_surface_energy_J_per_m2": 3.12, "work_function_eV": [3.84, 3.95], "mean_tensile_surface_stress_averaged_over_directions_N_per_m": 2.3, "outer_atoms_move_out_from_slab_middle_A": [{"Cr": -0.1}, {"Cr": -0.11}]}, "structure": {"origin_choice": 2, "cell": {"a": 11.498}, "sites": [["Nb", "48f", 0.4326, 0.125, 0.125], ["Cr", "16c", 0, 0, 0], ["Cr", "32e", 0.2034, 0.2034, 0.2034], ["C", "16d", 0.5, 0.5, 0.5]], "relaxed_in": "r²SCAN", "starting_structure": "a calculated one from the Materials Project", "slab": {"atoms": 84, "thickness_A": 12.2, "surface_cell": {"a": 8.13, "b": 11.5, "gamma": 90.0}}}, "ground_state": {"method": "r²SCAN", "program": "dft", "energy_above_hull_meV_per_atom": 139, "magnetic_order": "none"}, "notes_on_the_results": {"notes": ["Relaxing forms new Cr–Cr bonds of 1.79 Å in place of severed ones.", "Another cut of this face gives 3.08 J/m², as the mean of its two sides."]}, "run_times": {"this_property": ["The learned potential PET-OMat, first guess at the structure, which DFT may not use (28 atoms): 7 s on 4 vCPUs (AMD EPYC).", "The learned potential PET-OMat, screening and relaxations of candidate slabs, 4 runs: from 71 s to 3.6 min (both of those: at most 112 atoms, 1 face) on 16 vCPUs, summing to 9.5 min.", "r²SCAN relaxation in a fixed cell (56 atoms, 25 k-points, cell with vacuum, 8 steps): 4.2 min on 4 vCPUs (AMD EPYC 9R45).", "r²SCAN relaxation in a fixed cell (84 atoms, 20 k-points, cell with vacuum, 10 steps): 3.6 min on 16 vCPUs (AMD EPYC).", "r²SCAN single point, 2 runs (cell with vacuum): 51 s (56 atoms, 49 k-points) and 91 s (84 atoms, 35 k-points) on 16 vCPUs (AMD EPYC).", "r²SCAN single point, 2 runs (28 atoms): 2.5 min (490 k-points) and 5.0 min (560 k-points) on 4 vCPUs.", "r²SCAN relaxation in a fixed cell, 4 runs (cell with vacuum): from 1.7 min (56 atoms, 25 k-points, 7 steps) to 7.6 min (84 atoms, 20 k-points, 11 steps) on 16 vCPUs (AMD EPYC), summing to 13 min.", "r²SCAN single point, 5 runs: from 75 s (56 atoms, 49 k-points, cell with vacuum) to 2.9 min (84 atoms, 35 k-points, cell with vacuum) on 16 vCPUs (AMD EPYC), summing to 8.6 min.", "Together these used 11 vCPU-hours.", "These runs were for 6 cuts of its faces together."]}}